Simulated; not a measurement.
{"formula": "HfTi4Mn5", "space_group": "P4/mmm", "property": "magnetic ordering temperature, exchange couplings and magnons", "method": {"name": "r²SCAN linear response, with a classical Monte Carlo", "program": "The DFT code and UppASD 6.0.2"}, "notes": ["The spins are turned slightly, with all the electrons free to relax, and the energy is mapped on E = −Σ J e·e over pairs of unit vectors, so a positive J favours parallel spins.", "The Curie–Weiss temperature is much rougher than an ordering temperature, and can have the wrong sign where couplings compete.", "A coupling's neighbours are the number of such pairs that an atom of its first site has, on average.", "An element's sites are numbered as they come in the structure.", "The values leave out spin–orbit coupling.", "The remaining notes are on the crystal's structure and ground state.", "r²SCAN can give a metal moments that are too large, or that the real one lacks, and can choose the wrong order.", "r²SCAN's large moments on Mn made several metals' volumes over 5% too large in our tests."], "structure": {"cell": {"a": 3.053, "c": 16.1}, "sites": [["Hf", "1a", 0, 0, 0], ["Ti", "2g", 0, 0, 0.2192], ["Ti", "2g", 0, 0, 0.4018], ["Mn", "1d", 0.5, 0.5, 0.5], ["Mn", "2h", 0.5, 0.5, 0.1194], ["Mn", "2h", 0.5, 0.5, 0.3107]], "relaxed_in": "r²SCAN", "starting_structure": "a calculated one from the Alexandria database"}, "values": {"curie_temperature_K": 891, "mean_field_temperature_K": 1120, "curie_weiss_temperature_K": 1090, "model_keeps_the_order": true, "magnon_bandwidth_meV": 580, "spin_wave_stiffness_meV_Å2": 901, "exchange_stiffness_pJ_per_m": 17, "mean_spins_with_what_they_induce_μB": {"Mn1": 1.49, "Mn2": 2.26, "Mn3": 1.7}, "chief_couplings": [{"pair": "Mn1–Mn3", "distance_Å": 3.05, "neighbours": 2, "J_meV": 37.2}, {"pair": "Mn1–Mn1", "distance_Å": 3.05, "neighbours": 4, "J_meV": 28.6}, {"pair": "Mn2–Mn2", "distance_Å": 3.05, "neighbours": 4, "J_meV": 24.4}, {"pair": "Mn2–Mn2", "distance_Å": 3.84, "neighbours": 1, "J_meV": 53.9}, {"pair": "Mn3–Mn3", "distance_Å": 3.05, "neighbours": 4, "J_meV": 25.7}, {"pair": "Mn2–Mn3", "distance_Å": 3.08, "neighbours": 1, "J_meV": 38.4}]}, "ground_state": {"method": "r²SCAN", "program": "dft", "energy_above_hull_meV_per_atom": 34, "magnetic_order": "ferrimagnetic"}, "notes_on_the_results": {"notes": ["In this calculation it is a metal. The moments on Hf (0.66 μB), Ti1 (1.05 μB) and Ti2 (1.02 μB) count as induced, and not as spins. Induced moments are by Hirshfeld's partitioning. The spins of Mn3 are given the atoms' own moments, by Hirshfeld's partitioning, since the DFT code's figure for the moment that turns with each is much smaller, or of the other sign. The magnons depend on that choice, and are rough.", "All of one atom's couplings add up to: Mn1 +298, Mn2 +278, Mn3 +294 meV. The model fades them out between 12 and 24 Å, and each sum is of the faded ones, though the chief couplings are given whole. Couplings that aren't listed change these sums markedly.", "In the model this order is stable against every small turn, so no spiral, canting or other order lies lower.", "The magnons are from linear spin-wave theory without anisotropy. The stiffness is for the crystal's own net moment, which is 0.76 times the sum of the model's spins. The higher magnons would be broadened by the electrons' spin flips.", "The response is on a k-mesh of 768 points, with a smearing of 0.1 eV.", "A metal's distant couplings converge slowly. In our test on 142 metals of up to 16 atoms, by the force theorem, a k-mesh 1.5 times as fine, with the couplings faded out by 36 Å, changed the mean-field temperature by a median 1%. It changed those stiffnesses and magnon speeds that we would give as values by a median 3%, and one in ten by over 14%, and it reversed the order's stability against small turns in 9 of the metals."]}, "run_times": {"this_property": ["r²SCAN single point (10 atoms, 98 k-points, spin-polarised, light settings): 11 s on 4 vCPUs (AMD EPYC).", "r²SCAN single point with exchange couplings (10 atoms, 768 k-points, spin-polarised): 15 min on 16 vCPUs (Intel Xeon).", "UppASD, classical Heisenberg Monte Carlo temperature scan with the model's ground state and spin waves (5 spins and 4,747 couplings per cell, supercells of some thousands of spins): 11 min on 4 vCPUs (AMD EPYC).", "Together these used 4.7 vCPU-hours."]}}